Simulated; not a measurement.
{"formula": "Ta2Fe3Sn", "space_group": "P6_3/mmc", "property": "electric field gradients and quadrupole couplings", "method": {"name": "r²SCAN", "program": "dft", "known_error": "In our tests on 74 crystals, none a known magnet or with a U, 83 quadrupole couplings lay typically 10% from the measured ones, but small ones can be far off, and in four salts with nearly degenerate d orbitals Fe's Mössbauer splittings were mostly 1.6 to 3 times too large."}, "notes": ["The gradients are for atoms at rest. Vzz is the tensor's principal value of largest size. A coupling is the size of eQVzz/h, for the isotope's tabulated quadrupole moment Q (Stone, IAEA, INDC(NDS)-0833, 2021).", "Spin–orbit coupling is left out, which can move the gradients at and beside Ta and Sn. In our tests it moved some heavy elements' by next to nothing, and Bi's in Bi₂Se₃ by over half.", "The gradients are those of the magnetic state, whose order, uneven filling of the orbitals or slight distortion can give a site a gradient or an asymmetry that the structure's symmetry forbids. Where it makes a site's atoms differ, the largest is given. An NQR line leaves out the hyperfine field of that order, which would split it.", "The remaining notes are on the crystal's structure and ground state.", "r²SCAN puts the magnetic metals Cr, Fe and Co too low in energy beside many of their compounds, so one that has been made can seem unstable, most of all where that element is among its competing phases. r²SCAN puts grey tin, the reference for Sn, about 0.1 eV per atom too far below white tin, the metal (against the real difference in Mehl et al., arXiv:2010.07168). So a metal's formation energy can be about 0.1 eV too high for each Sn atom, as our fit to measured intermetallics also finds, with a wide scatter. That changes its energy above the hull only where elemental Sn is a competing phase.", "r²SCAN can give a metal moments that are too large, or that the real one lacks, and can choose the wrong order."], "caution": "Some of these results are doubtful; see the notes after them.", "values": {"sites": {"Ta": {"Vzz_1e21_V_per_m2": -9.46, "asymmetry": 0.0, "Vzz_axis": "along c (towards a neighbouring Ta)", "isotope": "181Ta", "quadrupole_coupling_size_MHz": 725, "highest_NQR_line_MHz": 155}, "Fe": {"Vzz_1e21_V_per_m2": -3.54, "asymmetry": 0.92}, "Sn": {"Vzz_1e21_V_per_m2": -4.05, "asymmetry": 0.0}}}, "structure": {"cell": {"a": 4.963, "c": 8.401}, "sites": [["Ta", "4f", "1/3", "2/3", 0.0675], ["Fe", "6h", 0.8237, 0.6474, 0.25], ["Sn", "2a", 0, 0, 0]], "relaxed_in": "r²SCAN", "starting_structure": "a guess, made by putting other elements into a structure that a learned potential had relaxed, and scaling its cell"}, "ground_state": {"method": "r²SCAN", "program": "dft", "energy_above_hull_meV_per_atom": 49, "magnetic_order": "antiferromagnetic"}, "notes_on_the_results": {"notes": ["By Löwdin's projections, Ta's d orbitals hold 4.19 electrons, and dxy + dx²−y² − (dxz + dyz)/2 − dz² is +0.03, with z along the axis of Vzz. These counts move charge from anions to cations, so they compare only between sites with like neighbours, and to about 0.03 electron. A positive imbalance makes Vzz more positive, but uneven p orbitals, which aren't counted, often outweigh it.", "At Fe and Sn, a coarser mesh of k-points may change the gradient by up to a quarter, or by 0.04 × 10²¹ V/m² where it is small.", "Where the asymmetry is near 1, Vzz's sign and axis say little."]}, "run_times": {"this_property": ["r²SCAN single point with electric field gradients, 2 runs (12 atoms, spin-polarised): 54 s (600 k-points) and 76 s (1,352 k-points) on 16 vCPUs (Intel Xeon).", "r²SCAN single point (12 atoms, 600 k-points, spin-polarised): 37 s on 16 vCPUs (AMD EPYC).", "Together these used 45 vCPU-minutes."]}}